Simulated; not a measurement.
{"formula": "ZnH4C4O4", "space_group": "C2", "property": "band gap under pressure", "method": {"name": "r²SCAN, from cells of slightly less and more volume with the shape and atoms relaxed, at 0 K", "program": "dft", "known_error": "In our tests of r²SCAN on nine mostly stiff crystals without moments, the gap's dE/d ln V was on average 1.0 eV from the measured one and its dE/dP 7 meV per GPa, though a soft crystal's error per GPa can be many times that."}, "notes": ["The remaining notes are on the crystal's structure and ground state.", "The gap in r²SCAN is typically 20 to 30% too narrow, by our tests."], "caution": "Some of these results are doubtful; see the notes after them.", "values": {"gap_slope_with_pressure_meV_per_GPa": -86.0, "gap_slope_with_log_volume_eV": 1.42, "least_direct_gap_slope_with_log_volume_eV": 0.35, "hydrostatic_bulk_modulus_GPa": 16.6}, "structure": {"cell": {"a": 7.554, "b": 6.092, "c": 6.262, "beta": 108.68}, "sites": [["Zn", "2a", 0, 0, 0], ["H", "4c", 0.1202, 0.3458, 0.683], ["H", "4c", 0.2057, 0.5069, 0.5085], ["C", "4c", 0.0963, 0.4992, 0.5873], ["C", "4c", 0.1301, 0.681, 0.759], ["O", "4c", 0.0042, 0.808, 0.2503], ["O", "4c", 0.2116, 0.2015, 0.0916]], "relaxed_in": "r²SCAN", "starting_structure": "a measured one from the Crystallography Open Database"}, "ground_state": {"method": "r²SCAN", "program": "dft", "energy_above_hull_meV_per_atom": 102, "band_gap_eV": 5.54, "magnetic_order": "none"}, "notes_on_the_results": {"notes": ["With 2% less and more volume (steps of 0.02 in ln V), and the shape and atoms relaxed, the pressure changes by +0.34 and −0.32 GPa, which is a bulk modulus of 16.6 GPa. Each 1% of volume changes a by −0.07%, b by 0.78% and c by 0.34%, and the angles too.", "The r²SCAN gap changes by −28 meV when squeezed and by +29 meV when stretched, so dE/d ln V is 1.42 eV and dE/dP is −86.0 meV per GPa.", "The least direct gap changes by −7 meV when squeezed and by +7 meV when stretched, so its dE/d ln V is 0.35 eV and its dE/dP is −21.0 meV per GPa.", "A slope of under 1 eV in the volume is within the method's error, so even its sign is unsure."]}, "run_times": {"this_property": ["r²SCAN relaxation in a fixed cell, 9 runs (13 atoms, 288 k-points): from 8 s (3 steps) to 17 s (4 steps) on 16 vCPUs, summing to 2.0 min.", "r²SCAN single point with band energies, 3 runs (13 atoms, 75 k-points): from 8 s (bands at 50 k-points) to 10 s (bands at 81 k-points) on 4 vCPUs (AMD EPYC), summing to 26 s.", "Together these used 35 vCPU-minutes."]}}